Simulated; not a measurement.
{"formula": "Pr3Si6N11", "space_group": "P4bm", "property": "Bader charges", "method": {"name": "r²SCAN, with Bader's analysis of the density", "program": "our DFT code", "known_error": "In our tests on ten compounds of lanthanides with 4f in the core, our DFT code's charge on the lanthanide was 0.03 to 0.08 e higher than VASP's, and no other element's differed by more."}, "notes": ["Sites are numbered by element in the order of the structure's list, and are given only where an element's atoms differ by 0.05 e or more.", "A Bader charge is not an oxidation state: in a salt it's usually smaller, and in an alloy it also counts how the atoms share the space.", "Our own script averages the atoms' charges, and gives any maximum of the density on a bond between two like atoms of a non-metal or metalloid to those atoms.", "The remaining notes are on the crystal's structure and ground state.", "Pr is calculated as trivalent, with its 4f electrons held in the core, so their moment and levels are left out. Its PAW file is pslibrary's, regenerated with an added f projector that was set by agreement with VASP.", "The gap in r²SCAN is usually too narrow, but the 4f levels that are left out, above all Pr's and Tb's, can really lie inside a wide gap, and make the real one narrower still."], "values": {"mean_charges_e": {"Pr": 2.06, "Si": 3.18, "N": -2.3}, "charges_of_unlike_sites_e": {"N1": -2.32, "N2": -2.38, "N3": -2.28, "N4": -2.27}, "mean_basin_volumes_Å3": {"Pr": 17.7, "Si": 3.2, "N": 16.1}}, "structure": {"cell": {"a": 10.131, "c": 4.861}, "sites": [["Pr", "2a", 0, 0, 0], ["Pr", "4c", 0.1817, 0.6817, 0.0173], ["Si", "4c", 0.383, 0.883, 0.0502], ["Si", "8d", 0.0788, 0.2093, 0.5404], ["N", "2b", 0.5, 0, 0.0774], ["N", "4c", 0.3464, 0.8464, 0.7046], ["N", "8d", 0.0754, 0.2312, 0.188], ["N", "8d", 0.0797, 0.8211, 0.6489]], "relaxed_in": "r²SCAN", "starting_structure": "a measured one from the Crystallography Open Database"}, "ground_state": {"method": "r²SCAN", "program": "our DFT code", "energy_above_hull_meV_per_atom": 0, "magnetic_order_without_4f_moments": "none"}, "run_times": {"this_property": ["Our DFT code, r²SCAN single point with Bader charges (40 atoms, 72 k-points): 30 s on 16 vCPUs (AMD EPYC)."]}}